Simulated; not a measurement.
{"formula": "CrSnTe4", "space_group": "Imma", "property": "relaxed structure and formation energy", "method": {"name": "r²SCAN+rVV10", "program": "dft"}, "notes": ["A learned potential took the relaxation's first steps, and DFT finished it. No distortion of lower symmetry was looked for, except any that an order of spins or orbitals brings, so the crystal may be unstable against one.", "The values with spin–orbit coupling rest on a further run, with no atom moved and the spins started along c. All the others leave it out.", "The hull is built from a list of measured and predicted phases of these elements, in the same method. Most of those were relaxed by a learned potential and then loosely by DFT, which in a few left the potential's cell as it was.", "In our tests the cohesive energies of 22 transition metals missed by 0.4 eV per atom on average, and a compound carries its elements' errors in proportion.", "The states at the Fermi level are averaged over about 0.1 eV.", "A label such as Te1 counts that element's sites, in the structure's order.", "The formation energy is relative to antiferromagnetic bcc Cr, grey Sn and trigonal Te.", "Our list of phases has no other structure of this formula, so none was compared.", "r²SCAN+rVV10 can give a metal moments that are too large, or that the real one lacks, and can choose the wrong order."], "caution": "Some of these results are doubtful; see the notes after them.", "structure": {"cell": {"a": 7.559, "b": 8.408, "c": 11.38}, "sites": [["Cr", "4c", 0.25, 0.25, 0.25], ["Sn", "4a", 0, 0, 0], ["Te", "8h", 0, 0.016, 0.2557], ["Te", "8i", 0.2249, 0.25, 0.4883]], "relaxed_in": "r²SCAN+rVV10", "before_relaxation": {"source": "a calculated one from the Alexandria database", "space_group": "Imma", "cell": {"a": 7.539, "b": 8.708, "c": 11.639}, "sites": [["Cr", "4c", 0.25, 0.25, 0.25], ["Sn", "4a", 0, 0, 0], ["Te", "8h", 0, 0.0259, 0.2535], ["Te", "8i", 0.2224, 0.25, 0.4817]]}}, "values": {"formation_energy_eV_per_atom": -0.243, "energy_above_hull_meV_per_atom": 46, "cohesive_energy_eV_per_atom": 3.11, "band_gap_eV": 0.0, "states_at_fermi_level_per_eV_per_atom": 0.42, "unenhanced_sommerfeld_coefficient_mJ_per_K2_per_mol_of_atoms": 1.0, "density_g_per_cm3": 6.25, "volume_Å3_per_atom": 30.14, "magnetic_order": "antiferromagnetic", "kind_of_order_is_decided_in_this_method": true, "net_moment_μB_per_formula_unit": 0.0, "formation_energy_with_spin_orbit_eV_per_atom": -0.25, "band_gap_with_spin_orbit_eV": 0.0, "states_at_fermi_level_with_spin_orbit_per_eV_per_atom": 0.42, "dimensions_of_bonding": 3, "is_polar": false, "nearest_neighbours_Å": {"Cr–Te": 2.72, "Sn–Te": 2.91}, "neighbours": {"Cr": "6 Te (2 at 2.72 and 4 at 2.73 Å) [CrTe₆ octahedron, angles 86 to 94°]", "Sn": "6 Te (2 at 2.91 and 4 at 2.96 Å) [SnTe₆ octahedron, angles 86 to 94°]", "Te1": "2 Cr at 2.73 Å and 1 Sn at 2.91 Å", "Te2": "1 Cr at 2.72 Å and 2 Sn at 2.96 Å"}, "shortest_distances_of_other_pairs_Å": {"Cr–Cr": 3.78}, "lowest_mixture_of_other_formulas": [{"formula": "Cr5Te8", "space_group": "C2/m", "share_of_atoms": 0.433, "formation_energy_eV_per_atom": -0.442, "structure_is_from": "the Materials Project"}, {"formula": "Sn3Te4", "space_group": "R-3m", "share_of_atoms": 0.389, "formation_energy_eV_per_atom": -0.252, "structure_is_from": "Alexandria"}, {"formula": "Te", "share_of_atoms": 0.178}], "energy_above_that_mixture_meV_per_atom": 46}, "notes_on_the_results": {"notes": ["Through its 6 Te, Cr shares edges with 2 Cr and 4 Sn. Through its 6 Te, Sn shares edges with 4 Cr and 2 Sn.", "In its magnetic order, a distortion strains the crystal by up to 1.9%, which is averaged out in the structure that is given."], "on_the_method": {"known_error": "On compounds with a large volume per atom in our tests, it missed measured formation enthalpies by 0.06 eV per atom and volumes by 1.7% on average. Its competing phases and elements may have used any of our builds. Put on one zero, their energies agreed within 0.13 meV per atom in nine of ten, but about one magnetic run in fifty ended in another state."}}, "run_times": {"relaxation_and_ground_state": ["The learned potential PET-OMat, first guess at the structure, which DFT may not use (12 atoms): 11 s on 4 vCPUs (AMD EPYC).", "r²SCAN+rVV10 single point, 2 runs (12 atoms): 10 s (96 k-points, light settings) and 13 s (32 k-points, spin-polarised) on 4 vCPUs (AMD EPYC).", "r²SCAN+rVV10 single point, 14 runs (spin-polarised): from 10 s (12 atoms, 128 k-points, light settings) to 63 s (24 atoms, 160 k-points) on 16 vCPUs (AMD EPYC), summing to 5.1 min.", "r²SCAN+rVV10 relaxation, 5 runs (spin-polarised): from 24 s (12 atoms, 5×5×5 k-mesh, 6 steps) to 52 s (24 atoms, 64 k-points, 8 steps) on 16 vCPUs (AMD EPYC), summing to 3.6 min.", "r²SCAN+rVV10 single point with band energies (24 atoms, 160 k-points, bands at 102 k-points, spin-polarised): 2.3 min on 16 vCPUs (AMD EPYC).", "r²SCAN+rVV10 single point with density of states (24 atoms, 30 k-points, 240-point k-mesh for the density of states, spin-polarised): 53 s on 16 vCPUs (AMD EPYC).", "r²SCAN+rVV10+SOC single point with density of states (24 atoms, 30 k-points, 240-point k-mesh for the density of states): 3.2 min on 16 vCPUs (AMD EPYC).", "Together these used 4.1 vCPU-hours."]}}